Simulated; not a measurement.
{"formula": "Ba2MgAl3Ge4", "space_group": "P-4m2", "property": "orbital make-up of the electronic states", "method": {"name": "r²SCAN, with Löwdin's projections of the states", "program": "our DFT code", "known_error": "In our tests on 61 crystals, our DFT code and VASP agreed within 0.05 eV on a centre and 1 point on a share nine times in ten, but another choice of orbitals often changes a share by 10 to 60% of itself, and typically moves a centre by 0.1 eV, or by 0.3 for an early metal's d and 0.7 for a metal's p."}, "notes": ["Our DFT code projects the states on free atoms' orbitals, made orthogonal by Löwdin's method, and our own script averages over energy, so counts and shares are approximate.", "A shell's centre is the mean energy of the middle 80% of its filled states, over all its element's atoms, and its marks are the means around their 10% and 90% points. Its count includes its share of the bonds, so a formally empty shell has one too.", "Energies are from the Fermi level, and states are counted down to −17 eV. A shell may have gaps between its marks, so its centre is a mean and needn't be a level. Weight in a distant band can pull a mark far out, and the centre too.", "Densities of states are of both spins, and are converged to about 5%, except beside narrow peaks and in dips. Those at the Fermi level are averaged over about 0.1 eV, so beside a steep edge they take in its tail.", "The rest of the states lies in shells that aren't named, such as most elements' outer s, or in no orbital, as between the atoms. Most metals' empty p shells aren't projected on, so their neighbours' counts and shares take in part of that weight.", "The empty d shell of Ba is projected on for the shares, and not for the counts.", "The d shell of Ba is wide enough to take in part of the neighbours' states, so its weight at the Fermi level can be too high.", "These states are calculated without spin–orbit coupling, which would split Ba 5p."], "structure": {"cell": {"a": 4.772, "c": 10.265}, "sites": [["Ba", "2g", 0, 0.5, 0.2611], ["Mg", "1a", 0, 0, 0], ["Al", "1b", 0.5, 0.5, 0], ["Al", "2g", 0, 0.5, 0.6129], ["Ge", "1c", 0.5, 0.5, 0.5], ["Ge", "1d", 0, 0, 0.5], ["Ge", "2g", 0, 0.5, 0.8674]], "relaxed_in": "r²SCAN", "starting_structure": "a calculated one from the Alexandria database"}, "values": {"filled_shells": {"Ba 5p": {"electrons_per_atom": 5.9, "centre_eV": -14.19, "lower_mark_eV": -14.4, "upper_mark_eV": -13.1}, "Al 3p": {"electrons_per_atom": 2.1, "centre_eV": -4.45, "lower_mark_eV": -10.3, "upper_mark_eV": -1.3}, "Ge 4s": {"electrons_per_atom": 1.5, "centre_eV": -8.72, "lower_mark_eV": -10.4, "upper_mark_eV": -3.6}, "Ge 4p": {"electrons_per_atom": 3.4, "centre_eV": -3.02, "lower_mark_eV": -6.4, "upper_mark_eV": -1.1}}, "states_at_the_fermi_level_per_eV_per_atom": 0.27, "mean_states_per_eV_per_atom_in_ranges_from_the_fermi_level": {"−1.5 to 0 eV": 0.26, "−0.3 to 0 eV": 0.26, "0 to 0.3 eV": 0.29, "0 to 1.5 eV": 0.46}, "shares_at_the_fermi_level_percent": {"Ge 4p": 30, "Al 3p": 25, "Ba 5d": 16, "Ge 4s": 7, "the rest": 21}, "states_at_the_fermi_level_per_eV_per_atom_of_its_element": {"Ba 5d": 0.22, "Al 3p": 0.23, "Ge 4s": 0.05, "Ge 4p": 0.2}}, "ground_state": {"method": "r²SCAN", "program": "our DFT code", "energy_above_hull_meV_per_atom": 73, "magnetic_order": "none"}, "notes_on_the_results": {"notes": ["Within 1.5 eV of the Fermi level the density of states, per eV and atom and averaged over about 0.1 eV, is highest (0.60) at the upper end of that range. Within 1.5 eV of the Fermi level it is lowest (0.14) at −0.60 eV."]}, "run_times": {"this_property": ["Our DFT code, r²SCAN single point with density of states, 2 runs (10 atoms, 256 k-points, 1,372-point k-mesh for the density of states): 23 to 34 s each on 16 vCPUs (AMD EPYC).", "Of these, the runs added for the analysis of the shells (methods run: r²SCAN) used 9.1 vCPU-minutes.", "Of these, the runs added for the analysis of the Fermi level (methods run: r²SCAN) used 6.1 vCPU-minutes.", "A calculation may also rest on runs that weren't added for it."]}}